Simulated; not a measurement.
{"formula": "La3AgO6", "space_group": "P2/m", "property": "doping limits", "method": {"name": "r²SCAN supercells of the charged native defects, at one k-point, corrected for their size, and set against HSE06's band edges", "program": "VASP 6.6.1, with our DFT code for the band edges and the permittivity, and pydefect 0.10.1 for the correction", "known_error": "Where two crystals' limits differed by 0.75 eV or more, the one with the lower value had reached the higher measured carrier density in 26 of 26 p-type pairs, mostly against three oxides, and 36 of 47 n-type ones, and in wide gaps the limits can be too hopeful by 0.7 eV or more."}, "notes": ["The limits are from vacancies of Ag, La and O; interstitial Ag, La and O; the antisites O on Ag, O on La, Ag on O and La on O. Net charges are in brackets, with any spin. With its electrons paired, each is taken at its usual charges, or, if it has none, at growing charges of both signs, up to one that is too great for it, and beyond 4 only as far as its ions' full charges lead. Unpaired electrons are tried where one of those states has a level for them. A listed state needn't be the defect's stable one anywhere in the gap, and at a high charge may include carriers that the host traps beside it. The supercell has 60 atoms, and its images lie 10.5 Å apart. There, at one mean-value k-point, away from Γ, VASP relaxed 117 defect structures with PBEsol, and then, with r²SCAN, each defect's best at each charge that it held. A relaxation stops, often at its first step in the second functional, once it is predicted to gain under 4 meV more in the first or 8 meV in the second, and that gain is counted. One that runs out of steps may have up to 50 meV left. The size correction (after Kumagai and Oba) uses a static permittivity of 15 to 22 by axis.", "A limit is the Fermi level at which the first of these native defects costs nothing, and says nothing of whether a dopant dissolves or is shallow.", "The remaining notes are on the crystal's structure and ground state.", "In our tests on oxides and fluorides of Cu or Ag that is beyond divalent, the gap in r²SCAN was typically 45 to 65% narrower than HSE06's, which may itself be too wide."], "values": {"host_band_gap_eV": 2.47, "p_type_limit_above_valence_band_eV": 0.95, "n_type_limit_below_conduction_band_eV": null, "growth_for_these_limits": "the one that needs the least gas", "are_only_lower_bounds": true}, "structure": {"cell": {"a": 3.979, "b": 5.754, "c": 6.978, "beta": 104.16}, "sites": [["Ag", "1a", 0, 0, 0], ["La", "1c", 0, 0, 0.5], ["La", "2n", 0.3854, 0.5, 0.2258], ["O", "2l", 0.5, 0.2538, 0.5], ["O", "4o", 0.1375, 0.2487, 0.8332]], "relaxed_in": "r²SCAN", "starting_structure": "a calculated one, made by putting other elements into a structure from the Materials Project or the Crystallography Open Database and relaxing it with the learned potential PET-OMat"}, "ground_state": {"method": "r²SCAN", "program": "our DFT code", "energy_above_hull_meV_per_atom": 0, "magnetic_order": "none"}, "notes_on_the_results": {"notes": ["Aligned by the mean electrostatic potential, HSE06's valence-band top lies 0.76 eV below r²SCAN's, and its conduction-band bottom 0.32 eV above r²SCAN's, whose gap is 1.39 eV with the supercell's settings. The chemical potentials are bounded by the crystal's competing phases, calculated in our DFT code with r²SCAN at 0 K, and by O₂ at 1000 K and 1 bar, with free energies from CODATA and the NIST-JANAF tables. Any lower form of its own formula is ignored.", "p-type limit: 0.95 eV, counted from the valence-band top into the gap. With the Fermi level there, the O vacancy (2+) costs nothing. This is with chemical potentials, counted from the elements at 0 K, of −0.17 eV for Ag, −8.38 eV for La and −0.55 eV for O, in equilibrium with solid La₂AgO₄ (structure by analogy) and solid La₂O₃ from the Materials Project. By these energies the crystal can't form from O₂ at 1000 K and 1 bar (−1.10 eV for O), so the growth that needs the least of that gas is taken, whether or not it is the best. For p-type doping it is usually the worst. The limit depends on how stable solid La₂AgO₄ really is, for which only a predicted structure was used.", "In that growth, with the Fermi level at the valence-band top, the formation energies, in the order in which the donors would pin it, are −1.90 eV for the O vacancy (2+), −3.57 eV for La on O (5+), −2.57 eV for La on O (4+, spin 1/2), −1.67 eV for La on O (3+), −1.50 eV for interstitial Ag (3+), −0.97 eV for interstitial La (2+, spin 1/2), −1.69 eV for Ag on O (4+, spin 1/2), −1.82 eV for Ag on O (5+), −0.72 eV for interstitial Ag (2+, spin 1/2), −1.06 eV for Ag on O (3+), −0.22 eV for Ag on O (2+, spin 1/2), 0.10 eV for interstitial La (3+), 0.50 eV for La on O (2+, spin 1/2), 1.98 eV for O on La (4+, spin 3/2), 0.57 eV for the O vacancy (+, spin 1/2), 2.52 eV for O on La (3+, spin 1), 2.11 eV for O on Ag (2+, spin 1/2), 1.10 eV for Ag on O (+), 3.50 eV for O on La (2+, spin 1/2), 2.23 eV for La on O (+), 2.89 eV for O on Ag (+, spin 1) and 3.22 eV for O on La (+, spin 1). Where a defect costs more at a greater charge, by these energies it never takes that charge with the Fermi level in the gap. Around the O vacancy (2+), its 4 nearest La (at first 2.33 to 2.47 Å away) move about 0.2 Å outwards, and its nearest O (at first 2.83 Å away) moves about 0.25 Å inwards.", "n-type limit: not settled, since the whole cell rearranged around one form of O on Ag (5−, spin 1), which might pin first. The structures that did settle put it at −0.16 eV or more, counted from the conduction-band bottom into the gap. Only with the Fermi level at that value would interstitial O (2−) cost nothing. This is in the same growth. The limit depends on how stable solid La₂AgO₄ really is, for which only a predicted structure was used.", "In that growth, with the Fermi level at the conduction-band bottom, the formation energies, in the order in which the acceptors would pin it, are 0.33 eV for interstitial O (2−), 0.52 eV for the Ag vacancy (3−), 1.92 eV for O on Ag (6−, spin 3/2), 1.43 eV for the La vacancy (3−), 2.77 eV for O on Ag (5−, spin 1), 2.40 eV for O on Ag (4−, spin 1/2), 2.02 eV for O on Ag (3−), 2.34 eV for O on La (3−), 2.39 eV for Ag on O (3−), 0.86 eV for interstitial O (−, spin 1/2), 1.74 eV for the Ag vacancy (2−, spin 1/2), 2.21 eV for Ag on O (2−, spin 1/2), 2.33 eV for O on Ag (2−, spin 1/2), 2.48 eV for the La vacancy (2−, spin 1/2), 2.87 eV for O on La (2−, spin 1/2), 2.52 eV for O on Ag (−), 2.98 eV for Ag on O (−) and 3.26 eV for O on La (−). Where a defect costs more at a greater charge, by these energies it never takes that charge with the Fermi level in the gap. For La on O (−) and La on O (3−) there is only a rough estimate from PBEsol, by which each would pin the Fermi level later. Interstitial O (2−) has 6 La at 2.56 to 2.73 Å and 8 O at 2.64 to 2.75 Å.", "HSE06 often falls short in a gap this wide. DD-RSH-CAM, a hybrid whose exact exchange follows the crystal's screening in r²SCAN, puts the band edges 3.4 eV apart, by our DFT code and without spin–orbit coupling. In oxides that is often 0.5 eV or more too wide. With its edges in place of HSE06's, the same defects would give a p-type limit of 1.59 eV. In our tests on four oxides and nitrides, published n-type limits lay within about 0.2 eV of DD-RSH-CAM's, and three p-type ones between the two hybrids'.", "O on Ag (3+) is left out, since it doesn't hold that charge here, and takes electrons from the valence band or from distant atoms. O on La (5−) and O on La (4−) are left out, since each doesn't hold that charge here, and gives electrons to the conduction band or to distant atoms. Whether a defect holds a charge was tested only in PBEsol or r²SCAN, so a state that is left out might be held with the Fermi level between r²SCAN's band edge and HSE06's. Ag on La wasn't calculated, being neutral at the ions' usual charges. But such an added ion may take another charge, so a limit may be too hopeful. One of the runs for O on La (5−) gave no usable energy, so a cheaper form may have been missed. A hole or an electron in a wide orbital that is made of a band's own states is taken to move with that band's edge from r²SCAN to HSE06. The formation energies above include that change, which is 0.32 eV for the O vacancy (+, spin 1/2), 0.32 eV for O on Ag (5−, spin 1) and 0.32 eV for O on Ag (4−, spin 1/2).", "The remaining notes are on the crystal's structure and ground state.", "The crystal's relaxation began in space group P-1 with 10 atoms in the primitive cell, and ended within 0.03 Å of the higher symmetry of space group P2/m."]}, "run_times": {"this_property": ["Our DFT code, r²SCAN single point (10 atoms, 60 k-points): 18 s on 4 vCPUs (Intel Xeon).", "Our DFT code, r²SCAN single point (10 atoms, 256 k-points): 6 s on 16 vCPUs (AMD EPYC).", "Our DFT code, HSE06 single point with band energies (10 atoms, 108 k-points, bands at 4 k-points): 3.4 min on 16 vCPUs (Intel Xeon).", "Our DFT code, r²SCAN single point with band energies (10 atoms, 128 k-points, bands at 4 k-points): 22 s on 4 vCPUs (Intel Xeon).", "Our DFT code, r²SCAN DFPT Γ-point phonons, permittivity and Born charges with their ground state (10 atoms, 90 k-points, further k-points of its own for the field's response): 38 s on 16 vCPUs (AMD EPYC).", "pydefect, finite-size charge corrections, 160 runs: 2 to 7 s each on 4 vCPUs, summing to 6.5 min.", "Our DFT code, r²SCAN DFPT permittivity and Born charges with their ground state (10 atoms, 90 k-points, further k-points of its own for the field's response): 28 s on 16 vCPUs (AMD EPYC).", "Our DFT code, RPA@r²SCAN dielectric matrix at one q-point with its ground state (10 atoms, 4 k-points, 646 empty bands, 150 eV screening cutoff): 9 s on 16 vCPUs (Intel Xeon).", "Our DFT code, DD-RSH-CAM single point (10 atoms, 108 k-points): 1.8 min on 16 vCPUs (Intel Xeon).", "Our DFT code, DD-RSH-CAM's screened stand-in single point with band energies (10 atoms, 108 k-points, bands at 4 k-points): 4.7 min on 16 vCPUs (Intel Xeon).", "Its runs, timed or not, include those on the perfect crystal, and any on an element, but not those behind its hull of competing phases."]}}